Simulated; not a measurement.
{"formula": "RhTaO4", "space_group": "I4_1md", "property": "large polarons", "method": {"name": "r²SCAN, by Fröhlich's model and Feynman's solution of it, from the band masses, the Born charges and the vibrations at Γ", "program": "dft", "known_error": "In our tests on six simple semiconductors and halides, the electrons' coupling lay within 20% of the value that follows from measurements in five (listed by Devreese, arXiv:cond-mat/0004497) and was half of it in CuCl (whose measured phonon we took from memory), and holes, edges of d or f bands and compounds of Pb, Bi or Po weren't tested."}, "notes": ["Spin–orbit coupling is left out. Where an edge is made of the levels of Ta, other than s levels, it can change that carrier's mass severalfold, and the other values change with the mass.", "Masses are in electron masses, at the polar phonons' energy from each band edge, and α is the Fröhlich coupling. The model leaves out short-range forces, which can trap a carrier whatever its α.", "Here k is in the reciprocal vectors of the cell that is given.", "The remaining notes are on the crystal's structure and ground state.", "In our tests on compounds of Rh, Ir, Pd, Pt or Au with oxygen or a halogen, the gap in r²SCAN was typically 30 to 50% narrower than HSE06's, which may itself be too wide."], "caution": "Some of these results are doubtful; see the notes after them.", "values": {"electron_frohlich_coupling": 2.25, "electron_polaron_binding_meV": 124, "electron_polaron_mass_m_e": 3.2, "hole_frohlich_coupling": 1.89, "hole_polaron_binding_meV": 104, "hole_polaron_mass_m_e": 2.2, "mean_longitudinal_polar_phonon_meV": 54}, "structure": {"cell": {"a": 6.681, "c": 6.031}, "sites": [["Rh", "4a", 0, 0, 0], ["Ta", "4a", 0, 0, 0.4871], ["O", "8b", 0, 0.1972, 0.7416], ["O", "8b", 0, 0.2016, 0.2599]], "relaxed_in": "r²SCAN", "starting_structure": "a calculated one from the Materials Project"}, "ground_state": {"method": "r²SCAN", "program": "dft", "energy_above_hull_meV_per_atom": 12, "magnetic_order": "none"}, "notes_on_the_results": {"notes": ["ε∞ is 7.58 and ε₀ is 25.1, and 1/ε∞ − 1/ε₀, as a mean over directions, is 0.0918. The longitudinal polar modes that screen most lie between 24 and 94 meV. One mean stands for them only roughly.", "Electrons, at a point near k = (0, 0, 0.8): the conductivity mass is 2.0, and α uses ⟨√m⟩² = 2.1. Summed over the polar modes, α is 2.25, and with a mean phonon of 53 meV the length √(ħ/2mω) is 5.8 Å. The polaron is bound by 124 meV, and its mass is 3.2. So heavy a carrier, with so short a length, may really be a small polaron, which this model doesn't describe.", "Holes, at a point near k = (0, 0, 0.67): the conductivity mass is 1.5, and α uses ⟨√m⟩² = 1.5. Summed over the polar modes, α is 1.89, and with a mean phonon of 54 meV the length √(ħ/2mω) is 6.8 Å. The polaron is bound by 104 meV, and its mass is 2.2.", "With so narrow a calculated gap, ε∞ and a light band's mass can be far off, and the polarons' values with them.", "The remaining notes are on the crystal's structure and ground state.", "The crystal lies 12 meV per atom above another structure of this formula, one from our own calculations in space group P-42_1m."]}, "run_times": {"this_property": ["r²SCAN DFPT Γ-point phonons, permittivity and Born charges with their ground state (12 atoms, 192 k-points, further k-points of its own for the field's response): 4.0 min on 4 vCPUs (Intel Xeon Platinum 8175M).", "r²SCAN single point with band energies, 3 runs (12 atoms, 4×4×4 k-mesh): from 7 s (bands at 1 k-point) to 13 s (bands at 49 k-points) on 4 vCPUs (AMD EPYC), summing to 32 s.", "Together these used 18 vCPU-minutes."]}}